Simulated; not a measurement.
{"material": "amorphous In₆₀Sn₂₄Si₁₆ oxide", "family": "amorphous oxide semiconductors", "design": {"base": "In", "second": "Sn", "second_percent": 24, "third": "Si", "third_percent": 16, "fourth": null, "fourth_percent": 0}, "nominal_atomic_percent": {"In": 22.22, "O": 62.96, "Si": 5.93, "Sn": 8.89}, "method": "One cell of this glass, which learned potentials quenched from the melt and DFT then relaxed. One cell's values scatter about the glass's. Springs kept the hot anions from pairing. So fast a quench leaves more disorder than a real glass has, and the composition may really crystallise or unmix. VASP then calculated the cells in r²SCAN+rVV10 at one k-point, without spin. A cell counts as relaxed if no force is over 0.15 eV/Å. A learned potential proposes how the ions follow a strain or a field, and directions in which it slides are pinned. That can leave one cell's modulus a fifth too high. The moduli are Voigt's averages, an upper bound. Neighbours are counted within 1.32 times the cation's usual distance to its three nearest anions, and their means are over the cations. The mean bond length averages each kind of bond's median. The formation energy is from the elements' crystals and molecules, whose runs had their own cutoff and k-meshes, with no correction. The electrons' responses are plain r²SCAN's. The spectrum is of independent electrons on a finer mesh, with the empty bands raised by HSE06's shift. Tauc's line is fitted where α is 30,000 to 200,000 per cm, and no gap is given where it ends well below the cells' lowest transitions. The index is at 633 nm, from ε∞ in a finite field, with that spectrum's dispersion.", "check_against_measurements": {"summary": "Against measurements on dense films and bulk glasses of oxides and oxynitrides, this method's mean error, and its root-mean-square error in a change, were: density 1% low and 5% (45 cases); Young's modulus 18% low and 21% (29 cases); index 1% high and 3% (34 cases); dielectric constant κ 3% low and 37% (76 cases); Tauc gap 13% low and 23% (31 cases, and 1 with no value). Over amorphous materials of all sorts, they were 1% high and 2% for 50 bond lengths, and 1% high and 13% for 53 coordination numbers. No formation energy or thermal conductivity was compared.", "properties": {"density": {"bar": "met", "least_change_taken_as_resolved": "12%"}, "Young's modulus": {"bar": "missed, with an error in a change of 21% (23% among films), against a bar of 11% and 64% for predicting no change", "least_change_taken_as_resolved": "26%"}, "refractive index": {"bar": "missed, with an error in a change of 4.1% among films, against a bar of 3.5% and 19% for predicting no change", "least_change_taken_as_resolved": "7%"}, "dielectric constant κ": {"bar": "missed, with an error in a change of 37% (45% among films), against a bar of 15% and 90% for predicting no change", "least_change_taken_as_resolved": "57%"}, "mean bond length": {"bar": "missed, with an error in a change of 2.7% among films, against a bar of 2% and 22% for predicting no change", "least_change_taken_as_resolved": "4%"}, "mean coordination number": {"bar": "missed, with an error in a change of 13% (15% among films), against a bar of 10% and 69% for predicting no change", "least_change_taken_as_resolved": "17%"}}}, "atoms_in_the_cell": {"In": 22, "O": 63, "Si": 6, "Sn": 9}, "density_g_per_cm3": 6.241, "youngs_modulus_gpa": 108.987, "mean_coordination": 5.459, "mean_bond_length_angstrom": 2.077, "formation_energy_ev_per_atom": -1.998, "bulk_modulus_gpa": 117.056, "shear_modulus_gpa": 40.521, "failures": [], "structure_from_the_learned_potential": {"cubic_cell_side_angstrom": 10.843, "positions_angstrom": {"In": [[7.557, 5.791, 5.214], [9.016, 8.807, 8.779], [0.832, 10.281, 5.443], [1.744, 4.281, 5.62], [8.365, 6.366, 0.272], [2.078, 6.779, 2.932], [3.695, 8.651, 5.005], [8.873, 0.794, 2.773], [7.719, 4.339, 2.611], [3.268, 5.098, 0.403], [3.269, 9.546, 8.043], [8.876, 3.061, 10.665], [0.814, 7.884, 10.411], [4.011, 9.136, 0.361], [6.573, 2.967, 6.382], [3.176, 1.878, 10.127], [8.41, 0.36, 6.211], [5.944, 1.799, 1.097], [8.6, 8.245, 3.327], [0.227, 2.165, 7.751], [6.135, 0.498, 9.073], [0.947, 3.167, 2.177]], "O": [[10.506, 6.211, 7.008], [10.66, 9.581, 9.653], [6.603, 8.692, 3.524], [3.613, 7.764, 6.926], [7.259, 10.75, 1.606], [10.229, 2.356, 3.493], [2.209, 5.147, 7.556], [4.089, 1.092, 8.209], [7.309, 0.204, 4.358], [9.537, 1.575, 9.168], [10.734, 3.411, 5.954], [1.494, 1.009, 9.21], [4.616, 3.394, 0.03], [2.445, 1.925, 1.303], [8.043, 4.588, 6.824], [7.241, 6.338, 3.118], [8.457, 8.322, 1.192], [9.914, 9.88, 3.73], [4.601, 5.907, 9.296], [10.671, 2.4, 0.586], [2.162, 2.396, 6.818], [9.272, 7.219, 4.966], [7.654, 7.182, 8.416], [4.628, 4.86, 2.384], [6.345, 4.022, 4.503], [5.919, 8.512, 0.883], [7.992, 4.695, 9.589], [0.659, 7.915, 1.664], [10.76, 4.235, 8.724], [3.659, 7.103, 1.093], [7.801, 2.435, 1.851], [2.433, 3.125, 3.877], [9.81, 6.938, 9.699], [10.424, 0.526, 6.608], [4.561, 10.332, 3.676], [10.352, 10.727, 1.351], [1.652, 6.113, 9.932], [6.845, 2.376, 10.082], [6.434, 5.634, 0.637], [0.982, 6.197, 4.77], [4.872, 2.018, 2.865], [1.71, 5.058, 1.839], [7.584, 9.868, 10.02], [2.864, 10.699, 6.309], [9.08, 4.577, 4.198], [2.262, 3.739, 9.813], [1.464, 0.487, 3.699], [8.417, 2.283, 5.353], [5.373, 4.005, 7.762], [8.086, 9.327, 7.004], [2.68, 10.097, 1.652], [5.568, 9.521, 5.777], [4.764, 0.408, 10.796], [1.808, 8.732, 4.032], [5.92, 6.642, 6.283], [9.206, 4.756, 1.195], [2.525, 9.001, 9.815], [4.077, 7.18, 3.665], [4.538, 2.076, 5.664], [6.952, 1.207, 7.371], [0.407, 8.502, 6.331], [3.739, 4.952, 5.469], [5.305, 9.37, 8.609]], "Si": [[9.629, 3.181, 4.798], [6.068, 10.017, 4.266], [1.439, 4.842, 8.969], [3.465, 1.448, 6.716], [7.291, 9.409, 0.714], [10.777, 7.093, 5.703]], "Sn": [[0.84, 9.737, 2.495], [10.815, 0.629, 10.408], [9.117, 5.557, 8.172], [4.218, 5.733, 7.284], [4.398, 3.697, 4.001], [5.407, 6.75, 2.188], [6.349, 8.31, 7.274], [3.234, 0.863, 2.821], [5.94, 4.39, 9.696]]}}, "structure_relaxed_by_dft": {"cubic_cell_side_angstrom": 10.828, "positions_angstrom": {"In": [[7.551, 5.794, 5.212], [9.019, 8.787, 8.742], [0.82, 10.27, 5.431], [1.745, 4.273, 5.608], [8.356, 6.363, 0.277], [2.078, 6.772, 2.935], [3.68, 8.655, 5.004], [8.858, 0.803, 2.772], [7.712, 4.334, 2.608], [3.266, 5.094, 0.407], [3.236, 9.531, 8.036], [8.869, 3.054, 10.645], [0.804, 7.865, 10.409], [4.006, 9.122, 0.357], [6.56, 2.961, 6.368], [3.176, 1.869, 10.109], [8.399, 0.353, 6.187], [5.944, 1.788, 1.092], [8.598, 8.233, 3.317], [0.228, 2.165, 7.741], [6.127, 0.491, 9.054], [0.945, 3.165, 2.171]], "O": [[10.492, 6.194, 7.006], [10.64, 9.565, 9.647], [6.596, 8.678, 3.513], [3.601, 7.749, 6.923], [7.256, 10.741, 1.589], [10.219, 2.359, 3.486], [2.205, 5.134, 7.549], [4.085, 1.087, 8.192], [7.296, 0.211, 4.337], [9.52, 1.566, 9.152], [10.716, 3.415, 5.954], [1.496, 0.99, 9.189], [4.611, 3.388, 0.028], [2.445, 1.925, 1.293], [8.028, 4.575, 6.816], [7.246, 6.34, 3.106], [8.458, 8.316, 1.186], [9.9, 9.878, 3.743], [4.592, 5.904, 9.29], [10.656, 2.389, 0.589], [2.16, 2.393, 6.803], [9.262, 7.226, 4.974], [7.63, 7.162, 8.409], [4.619, 4.864, 2.377], [6.348, 4.023, 4.488], [5.917, 8.497, 0.876], [7.976, 4.686, 9.579], [0.645, 7.896, 1.676], [10.731, 4.222, 8.722], [3.648, 7.103, 1.1], [7.796, 2.436, 1.842], [2.437, 3.107, 3.868], [9.797, 6.925, 9.681], [10.407, 0.534, 6.597], [4.548, 10.322, 3.667], [10.324, 10.708, 1.353], [1.65, 6.099, 9.931], [6.838, 2.365, 10.057], [6.425, 5.633, 0.637], [0.987, 6.193, 4.772], [4.869, 2.019, 2.852], [1.709, 5.051, 1.845], [7.579, 9.846, 9.984], [2.862, 10.682, 6.288], [9.078, 4.585, 4.191], [2.249, 3.718, 9.802], [1.462, 0.496, 3.692], [8.403, 2.28, 5.336], [5.358, 3.997, 7.753], [8.071, 9.304, 6.98], [2.667, 10.084, 1.647], [5.567, 9.504, 5.77], [4.754, 0.397, 10.783], [1.795, 8.72, 4.035], [5.908, 6.631, 6.279], [9.205, 4.749, 1.193], [2.509, 8.975, 9.807], [4.08, 7.177, 3.674], [4.541, 2.07, 5.647], [6.939, 1.193, 7.347], [0.417, 8.497, 6.353], [3.741, 4.939, 5.46], [5.274, 9.352, 8.604]], "Si": [[9.617, 3.183, 4.791], [6.056, 10.003, 4.256], [1.431, 4.83, 8.962], [3.464, 1.441, 6.697], [7.289, 9.395, 0.7], [10.768, 7.089, 5.708]], "Sn": [[0.834, 9.723, 2.494], [10.802, 0.623, 10.393], [9.097, 5.547, 8.163], [4.207, 5.728, 7.275], [4.401, 3.694, 3.985], [5.405, 6.755, 2.194], [6.328, 8.298, 7.278], [3.224, 0.872, 2.816], [5.932, 4.384, 9.682]]}}, "run_times": ["melt and quench on the learned potential PET-MAD-S 1.6 (with VASP's single points, to correct its pressure), 6 runs (97 to 100 atoms): 2,034 to 6,425 s each on 16 vCPUs (AMD EPYC, Intel Xeon).", "r²SCAN+rVV10 relaxation in VASP, 6 runs (97 to 100 atoms): 807 to 2,892 s each on 16 vCPUs (AMD EPYC, Intel Xeon).", "r²SCAN response to a field in VASP, 4 runs (97 to 100 atoms): 1,169 to 2,868 s each on 16 vCPUs (AMD EPYC, Intel Xeon).", "r²SCAN+rVV10 force constants in VASP, 4 runs (97 to 100 atoms): 720 to 1,158 s each on 16 vCPUs (AMD EPYC, Intel Xeon).", "r²SCAN+rVV10 elastic constants in VASP, 6 runs (97 to 100 atoms): 1,210 to 1,566 s each on 16 vCPUs (AMD EPYC, Intel Xeon).", "HSE06 levels in VASP, 4 runs (97 to 100 atoms): 202 to 314 s each on 16 vCPUs (AMD EPYC, Intel Xeon).", "r²SCAN optical spectrum in VASP, 4 runs (97 to 100 atoms): 1,025 to 1,835 s each on 16 vCPUs (AMD EPYC, Intel Xeon)."]}